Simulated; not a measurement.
{"formula": "LaOS", "space_group": "Cmce", "property": "surface energy and band edges", "of": {"face": "(1 1 0)", "termination": "La, with S at 0.20 Å beneath it as cut"}, "method": {"name": "r²SCAN on a slab, with HSE06 for the band edges that are marked so", "program": "dft", "known_error": "In our tests on ten faces, ionisation energies were on average 0.4 eV off in HSE06 and 0.8 in r²SCAN, and up to 1.1 and 1.7 too low (MgO), and seven faces' affinities 0.3 and 0.4 eV off on average, and up to 0.9 and 1.2; the surface energy is untested."}, "notes": ["The cut breaks 9.3 La–O (2.39 to 2.43 Å) and 9.3 La–S (3.18 Å) bonds per nm², for the two new faces together.", "The slab is bare and stoichiometric. A learned potential (PET-OMat) chose its cut and starting positions, from which r²SCAN relaxed it, with its middle held. A reconstruction may have been missed.", "The remaining notes are on the crystal's structure and ground state.", "The gap in r²SCAN is typically 20 to 30% too narrow, by our tests."], "values": {"surface_energy_J_per_m2": 0.97, "ionisation_energy_eV": 3.37, "electron_affinity_eV": 1.54, "ionisation_energy_hse06_eV": 3.67, "electron_affinity_hse06_eV": 1.18, "gap_at_face_eV": 1.83, "tensile_surface_stress_averaged_over_directions_N_per_m": 0.1, "outer_atoms_move_out_from_slab_middle_A": {"La": -0.29}}, "structure": {"cell": {"a": 13.27, "b": 5.95, "c": 5.945}, "sites": [["La", "8d", 0.1612, 0, 0], ["O", "8e", 0.25, 0.2442, 0.25], ["S", "8f", 0, 0.1247, 0.625]], "relaxed_in": "r²SCAN", "starting_structure": "a calculated one from the Materials Project", "slab": {"atoms": 36, "thickness_A": 16.3, "surface_cell": {"a": 5.95, "b": 7.27, "gamma": 90.0}}}, "ground_state": {"method": "r²SCAN", "program": "dft", "energy_above_hull_meV_per_atom": 0, "magnetic_order": "none"}, "notes_on_the_results": {"notes": ["The remaining notes are on the crystal's structure and ground state.", "The crystal's relaxation began in space group Pbcm with 24 atoms in the primitive cell, and ended within 0.03 Å of the higher symmetry of space group Cmce."]}, "run_times": {"this_property": ["The learned potential PET-OMat, first guess at the structure, which DFT may not use (12 atoms): 9 s on 4 vCPUs (Intel Xeon).", "The learned potential PET-OMat, screening and relaxations of candidate slabs, 3 runs (at most 128 atoms): from 44 s (1 face) to 7.2 min (14 faces) on 16 vCPUs (AMD EPYC), summing to 9.3 min.", "r²SCAN relaxation in a fixed cell, 6 runs (cell with vacuum): from 18 s (36 atoms, 9 k-points, 6 steps) to 46 s (48 atoms, 4 k-points, 10 steps) on 16 vCPUs (AMD EPYC), summing to 2.7 min.", "r²SCAN single point, 7 runs: from 12 s (12 atoms, 4×4×4 k-mesh) to 45 s (24 atoms, 16 k-points, cell with vacuum) on 4 vCPUs (AMD EPYC), summing to 2.8 min.", "r²SCAN single point, 5 runs (cell with vacuum): from 14 s (48 atoms, 4 k-points) to 33 s (72 atoms, 9 k-points) on 16 vCPUs (AMD EPYC), summing to 1.7 min.", "r²SCAN single point with band energies, 3 runs (cell with vacuum): from 46 s (36 atoms, 12 k-points, bands at 22 k-points) to 77 s (72 atoms, 9 k-points, bands at 17 k-points) on 16 vCPUs (AMD EPYC), summing to 3.2 min.", "r²SCAN single point with band energies (12 atoms, 36 k-points, bands at 1 k-point): 9 s on 4 vCPUs (AMD EPYC).", "HSE06 single point with band energies (12 atoms, 36 k-points, bands at 2 k-points): 16 s on 16 vCPUs (AMD EPYC).", "HSE06 single point, 3 runs (cell with vacuum): from 37 s (24 atoms, 9 k-points) to 75 s (48 atoms, 4 k-points) on 16 vCPUs (AMD EPYC), summing to 2.5 min.", "Together these used 5.4 vCPU-hours.", "These runs were for 3 cuts of its faces together."]}}